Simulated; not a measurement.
{"formula": "C6H5Cu2N5", "space_group": "P2_1/c", "property": "band gap", "method": {"name": "HSE06, without phonons or spin–orbit coupling, but for the values that name the coupling", "program": "dft", "known_error": "In our tests on 80 compounds of Cu or Ag, HSE06 missed the measured gap by 0.35 eV on average, and was usually too narrow."}, "notes": ["HSE06's band edges were sought on its k-mesh, at points where the ground state's bands lie at or near their edges, and where its own levels pointed to a narrower gap. So a place that symmetry doesn't fix is usually taken from those bands, and is only rough.", "Coordinates of k are in the reciprocal axes of the conventional cell."], "values": {"band_gap_eV": 3.0, "gap_type": "indirect, but nearly direct", "valence_top_at": "near k = (0.29, 0, 0.33)", "conduction_bottom_at": "zone-boundary point k = (0.5, 0, 0)", "least_direct_gap_eV": 3.01, "least_direct_gap_at": "near k = (0.29, 0, 0.33)", "band_gap_with_spin_orbit_eV": 2.99}, "structure": {"cell": {"a": 7.113, "b": 14.735, "c": 7.484, "beta": 92.36}, "sites": [["Cu", "4e", 0.0194, 0.0655, 0.0911], ["Cu", "4e", 0.4738, 0.0586, 0.6077], ["C", "4e", 0.0729, 0.7432, 0.9536], ["C", "4e", 0.1616, 0.0416, 0.8727], ["C", "4e", 0.1812, 0.6637, 0.935], ["C", "4e", 0.3242, 0.6731, 0.3616], ["C", "4e", 0.3388, 0.0466, 0.372], ["C", "4e", 0.4298, 0.7493, 0.8457], ["N", "4e", 0.1051, 0.239, 0.4923], ["N", "4e", 0.1456, 0.6749, 0.4137], ["N", "4e", 0.2089, 0.068, 0.2793], ["N", "4e", 0.2876, 0.0591, 0.7822], ["N", "4e", 0.3568, 0.6671, 0.8827], ["H", "4e", 0.1224, 0.5977, 0.9645], ["H", "4e", 0.1507, 0.1802, 0.4384], ["H", "4e", 0.1654, 0.2025, 0.9527], ["H", "4e", 0.382, 0.607, 0.3317], ["H", "4e", 0.4262, 0.2484, 0.1958]], "relaxed_in": "r²SCAN+rVV10", "starting_structure": "a measured one from the Crystallography Open Database"}, "ground_state": {"method": "r²SCAN+rVV10", "program": "dft", "energy_above_hull_meV_per_atom": 219, "band_gap_eV": 1.8, "magnetic_order": "none"}, "notes_on_the_results": {"notes": ["The gap with spin–orbit coupling is HSE06's, less the 0.01 eV that the coupling takes from the gap in r²SCAN on this structure.", "The remaining notes are on the crystal's structure and ground state.", "Its volume ends 7% smaller and its cell's c ends 7% shorter than in the measured structure from which it began."]}, "run_times": {"this_property": ["HSE06 single point with band energies (72 atoms, 12 k-points, bands at 8 k-points): 67 s on 32 vCPUs (AMD EPYC).", "r²SCAN single point, 2 runs (72 atoms): 12 s (12 k-points) and 21 s (48 k-points) on 16 vCPUs (AMD EPYC).", "r²SCAN single point with band energies, 3 runs (72 atoms, 12 k-points): from 20 s (bands at 29 k-points) to 31 s (bands at 40 k-points) on 16 vCPUs (AMD EPYC), summing to 82 s.", "r²SCAN+SOC single point with band energies (72 atoms, 12 k-points, with a search for the band edges over many further k-points): 45 s on 16 vCPUs (AMD EPYC).", "Together these used 78 vCPU-minutes.", "Of these, the runs added for a study of the band edges with spin–orbit coupling (methods run: r²SCAN, r²SCAN+SOC) used 43 vCPU-minutes.", "A calculation may also rest on runs that weren't added for it."]}}